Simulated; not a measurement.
{"title": "The binding of Mn–C pairs in Mo", "host": {"structure": "body-centred cubic", "space_group": "Im-3m (229)", "sites_in_the_supercell": 108, "its_shortest_side_Å": 13.4}, "method": "Plane-wave PAW DFT in VASP 6.6.1, at 0 K and with no zero-point energy, in one periodic supercell of the ideal crystal. The learned potential PET-MAD proposed starts, and r²SCAN relaxed them. PBEsol and RPBE are single points on those structures, scaled to each one's own volume, and might themselves prefer others. All three share r²SCAN's corrections for a denser k-mesh and for elastic images. Relaxations were at a fixed lattice, at 420 eV on a 2×2×2 Γ-centred mesh. The pairs' began shaken, and any symmetry that they nearly ended with was then made exact. The guests' values are from final single points at 500 eV, on a 3×3×3 Γ-centred mesh, with Gaussian smearing of 0.2 eV extrapolated to none. The denser mesh is 5×5×5 Γ-centred, with r²SCAN's density held, so VASP warns of its stress and forces, which aren't used. The potential relaxed 37 placings of the pair, and r²SCAN 3 of those: the nearest few, and the potential's lowest. So a lower form, or a bound one further apart, can have been missed. Sites are compared without the correction for images, with a replaced atom going to the bulk. Alone, Mn was relaxed with spin. The pairs were relaxed with spin, from one set of starting moments. A run with spin began with a few cycles of PBEsol+U, which aren't meant to converge, so that its moments started full. No value has a U.", "definitions": "A binding energy is the total energy of the two lone guests' cells, less that of the pair's cell and the perfect one, so it's positive where they attract. It's corrected for each cell's elastic energy with its periodic images, by point dipoles in an anisotropic continuum, from r²SCAN's stresses and stiffness in all three methods. Each guest is on the site that r²SCAN found lowest for it alone, of those listed as tried, and may shift in a pair. Only the lowest place of each sort is given, and another, such as a second kind of void, can lie within 0.03 eV. The host lacks only the atoms that the guests replace. No further vacancy, antisite or third guest takes part, and nothing precipitates, though any of those may lie far lower. Spins are collinear, with no spin–orbit coupling. A relaxation volume is that by which the free crystal would swell, and a moment is that in the atom's own sphere. A guest's neighbours are the host's atoms up to 0.35 Å beyond its nearest. A lone guest's offset of under 0.1 Å from its site may only be left from a shaken start.", "lab_check": "Pairs of a substitutional and an interstitial guest missed our mark against measurements. For O with Ti, V and Ta in Nb, r²SCAN binds too weakly by 0.19, 0.14 and 0.24 eV (27, 25 and 80%), so its mean error is 37% of their mean binding, where the mark was 30%. The signs and the order are right. Those measurements (Lauf and Altstetter, Acta Metall. 27, 1979) rest on a model of trapping in alloys of a few per cent. No other host, and no interstitial but O, was checked.", "known_errors": "The cell's size is probably the largest error. Going from 108 to 256 atoms moved r²SCAN's binding energy of the closest pair by 0.004 eV (2%) for Al–Al in Cu and 0.005 (10%) for Cu–Cu in Al, but by 0.08 (48%) for Ti–O in Al, whose greatest fell by 0.06 (60%). So one of under about 0.1 eV may be the cell's, even where the methods agree. Relaxing at the coarser settings can leave 0.02 eV, which is 20% of a weak binding of 0.1 eV. In five cases, denser meshes moved r²SCAN's by up to 0.024 eV (at most 14% of a case's largest), and the other two methods', with the shared correction, by up to 0.04 (at most 42%). In two, a higher cutoff with harder datasets moved them by up to 0.008 eV (5%). Those tests moved a lone guest's relaxation volume by up to 1.3 Å³ (20%). A harder search with the same potential, from another seed, found no lower pair in 6 of 6 cases. All these tests were in Al or Cu, but for one of the self-consistent mesh in Mo. Halving the smearing moves a binding energy by 0.005 eV on average (5% of a weak one), and by up to 0.025. No second code has repeated these values.", "host's_volume_per_atom_Å³": {"r²SCAN": 15.7, "PBEsol": 15.36, "RPBE": 16.04}, "lone_guests_in_r²SCAN": {"Mn": {"site": "in place of Mo", "neighbours_Å": "8 Mo at 2.75", "off_its_site_Å": 0.0, "Bader_charge": 0.26, "moment_μB": 3.44, "relaxation_volume_Å³": -1.6, "principal_elastic_dipoles_eV": [-2.8, -2.8, -2.8]}, "C": {"site": "between the sites", "other_sites_tried_eV_above_it": {"off-centre in a vacancy of Mo": 1.43}, "neighbours_Å": "2 Mo at 1.95, 4 Mo at 2.18", "Bader_charge": -1.49, "relaxation_volume_Å³": 8.7, "principal_elastic_dipoles_eV": [8.5, 8.5, 27.2]}}, "pairs": [{"distance_Å": 1.85, "binding_energy_eV": {"r²SCAN": 0.744, "PBEsol": 1.028, "RPBE": 0.79}, "of_which_the_corrections_eV": {"for_images": -0.022, "to_the_densest_mesh": -0.011}, "r²SCAN": {"shared_neighbours": 4, "change_in_relaxation_volume_Å³": -2.7, "host's_largest_move_Å": 0.32, "Mn": {"neighbours_Å": "4 Mo at 2.59, 1 Mo at 2.80, 4 Mo at 2.91", "off_its_site_Å": 0.39, "Bader_charge": 0.29, "moment_μB": 2.82}, "C": {"neighbours_Å": "1 Mo at 2.01, 4 Mo at 2.17", "Bader_charge": -1.48, "moment_μB": -0.05}}}, {"distance_Å": 2.13, "binding_energy_eV": {"r²SCAN": 0.086, "PBEsol": 0.043, "RPBE": 0.057}, "of_which_the_corrections_eV": {"for_images": -0.007, "to_the_densest_mesh": 0.003}, "r²SCAN": {"shared_neighbours": 4, "change_in_relaxation_volume_Å³": 0.2, "host's_largest_move_Å": 0.36, "Mn": {"neighbours_Å": "4 Mo at 2.77, 2 Mo at 2.80, 2 Mo at 2.90, 2 Mo at 3.03", "off_its_site_Å": 0.08, "Bader_charge": 0.43, "moment_μB": 3.42}, "C": {"neighbours_Å": "2 Mo at 1.94, 2 Mo at 2.17, 1 Mo at 2.21", "Bader_charge": -1.49, "moment_μB": -0.03}}}, {"distance_Å": 3.52, "binding_energy_eV": {"r²SCAN": 0.128, "PBEsol": 0.067, "RPBE": 0.088}, "of_which_the_corrections_eV": {"for_images": -0.006, "to_the_densest_mesh": 0.007}, "r²SCAN": {"shared_neighbours": 2, "change_in_relaxation_volume_Å³": 0.2, "host's_largest_move_Å": 0.38, "Mn": {"neighbours_Å": "2 Mo at 2.74, 2 Mo at 2.76, 4 Mo at 2.77", "off_its_site_Å": 0.03, "Bader_charge": 0.28, "moment_μB": 3.53}, "C": {"neighbours_Å": "2 Mo at 1.95, 2 Mo at 2.17, 2 Mo at 2.19", "Bader_charge": -1.5, "moment_μB": 0.01}}}], "greatest_binding_energy_of_these_eV": {"r²SCAN": 0.744, "PBEsol": 1.028, "RPBE": 0.79}, "the_methods'_agreement": {"the_closest_form": "attracts in r²SCAN, PBEsol and RPBE", "each_method's_lowest_form": "attracts in r²SCAN, PBEsol and RPBE", "methods_that_prefer_another_form_than_r²SCAN's_by_over_0.02_eV": "none"}, "pairing_constant": {"about": "The number of pairs over the product of the lone guests' numbers, all three counted per host atom, in a dilute solution at equilibrium. It's summed over the listed forms that bind, each by its number of orientations, and has no vibrational or magnetic entropy, so it's good only to an order of magnitude at best. It's less sure where a lone guest rattles on its site, as F does in Cu, whose 24 orientations could as well count as one. The guests may not move fast enough to reach it.", "log10_at_100_°C": {"r²SCAN": 10.3, "PBEsol": 14.2, "RPBE": 11.0}, "log10_at_400_°C": {"r²SCAN": 5.9, "PBEsol": 8.0, "RPBE": 6.2}}, "atoms_near_r²SCAN's_lowest_pair_Å": "Mn 0.00 0.00 0.00; C 0.00 -1.85 0.00; Mo 0.00 -3.86 0.00; Mo -1.53 -1.95 1.53; Mo 1.53 -1.95 -1.53; Mo 1.53 -1.95 1.53; Mo -1.53 -1.95 -1.53; Mo 1.61 1.24 1.61; Mo -1.61 1.24 1.61; Mo -1.61 1.24 -1.61; Mo 1.61 1.24 -1.61; Mo 0.00 2.80 0.00; Mo 3.14 -0.35 0.00; Mo -3.14 -0.35 0.00; Mo 0.00 -0.35 3.14; Mo 0.00 -0.35 -3.14", "doubts": ["Some of these results are doubtful; see the notes after them."], "notes_on_the_results": {"doubts": ["The methods' moments differ by over 1 μB in the lone Mn and the pair at 1.85 Å. r²SCAN tends to overstate moments in metals, but any of them may also have missed its lowest state.", "In the lone Mn, the pair at 2.13 Å and the pair at 3.52 Å, r²SCAN magnetises the host throughout the cell, which may be its error, and which a larger cell would change.", "r²SCAN's binding energy is still +0.13 eV in the farthest form, so further shells, and the guests' periodic images, may matter too."]}, "run_times": ["a reference's energy against its size, by r²SCAN in VASP (1 atoms): 62 s on 32 vCPUs (AMD EPYC).", "a reference's energy against its size, by PBEsol in VASP (1 atoms): 46 s on 32 vCPUs (AMD EPYC).", "a reference's energy against its size, by RPBE in VASP (1 atoms): 48 s on 32 vCPUs (AMD EPYC).", "a relaxation by r²SCAN at the quick settings, in VASP, 9 runs (108 to 109 atoms): 2,053 to 25,313 s each on 32 vCPUs (AMD EPYC, Intel Xeon).", "the strained host, for its stiffness, by r²SCAN in VASP, 6 runs (1 atoms): 311 to 1,766 s each on 32 vCPUs (AMD EPYC).", "tests of the perfect cell for a distortion and a moment, by r²SCAN in VASP (108 atoms): 12,443 s on 32 vCPUs (AMD EPYC).", "a single point by r²SCAN at the final settings, and on a denser mesh with its density held, in VASP, 7 runs (108 to 109 atoms): 4,574 to 37,245 s each on 32 vCPUs (AMD EPYC, Intel Xeon).", "a search with the learned potential PET-MAD, 6 runs: 36 to 102 s each on 8 vCPUs (AMD EPYC, Intel Xeon).", "a single point by PBEsol at the final settings, in VASP, 6 runs (108 to 109 atoms): 833 to 9,227 s each on 32 vCPUs (AMD EPYC, Intel Xeon).", "a single point by RPBE at the final settings, in VASP, 6 runs (108 to 109 atoms): 1,761 to 9,528 s each on 32 vCPUs (AMD EPYC, Intel Xeon)."]}